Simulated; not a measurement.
{"formula": "Sr2Pd3CuAl4", "space_group": "P-4m2", "property": "optical response and colour of a metal", "method": {"name": "r²SCAN", "program": "dft", "known_error": "In our tests on 21 metals, its reflectance near 633 nm missed the measured one by 4 percentage points in the median, but by 19 to 28 in copper, TiN and AuAl₂, and in an earlier test by 38 in VN."}, "notes": ["The spectrum is that of independent particles, without local fields or spin–orbit coupling. The free electrons' damping isn't calculated, but taken as 0.1 eV. The transitions between bands are smeared by 0.1 eV, and their lifetimes, which would smooth peaks and dips, are left out.", "A reflectance is a flat surface's at normal incidence, and the colour is that of its mirror reflection in daylight. They and ε are means over polarisations. The film is free-standing and has that mean ε, and the sunlight is AM1.5G. The sphere is far smaller than the wavelength, and a value for a range is a mean over photon energy. The dip is the lowest clear local minimum from 390 to 750 nm, and its place is only rough.", "The lowest plasmon is taken as the first energy at which ε₁ rises through zero with an ε₂ under 2, or under 5 if that zero is sharp. The strongest peak of energy loss can lie far higher. Over 8 eV ε₁ often grazes zero, so the plasmon can be many eV wide, and another zero could have counted. Its energy hasn't been tested against measurement."], "values": {"unscreened_plasma_energy_of_free_electrons_eV": 5.03, "least_unscreened_plasma_energy_over_polarisations_eV": 4.0, "polarisation_of_plasmon_and_onset": "across c", "lowest_plasmon_eV": 11.96, "interband_onset_eV": null, "reflectance_percent": {"450 nm": 65, "550 nm": 75, "633 nm": 71, "650 nm": 71}, "permittivity_at_633_nm": {"ε1": -13, "ε2": 13}, "dip_in_reflectance": {"wavelength_nm": 650, "reflectance_percent": 71}, "interband_ε2": {"0.5 eV": 101, "0.75 eV": 53, "1 eV": 35, "1.25 eV": 27, "1.5 eV": 17, "2 eV": 12, "3 eV": 3.9, "5 eV": 4.8}, "plasmonic_quality_−ε1/ε2_at_633_nm": 1.0, "colour_CIELAB": {"L*": 89, "a*": -4, "b*": 7, "C*": 9}, "sunlight_absorbed_by_an_opaque_piece_percent": 26, "daylight_through_a_10_nm_film_percent": 37, "width_of_hyperbolic_range_eV": 0.0, "absorption_of_a_small_sphere_in_water_um2_per_um3": {"400 to 700 nm": 35, "700 to 1350 nm": 3.7}, "mean_interband_ε2_from_800_to_2500_nm": 42}, "structure": {"cell": {"a": 4.437, "c": 10.104}, "sites": [["Sr", "2g", 0, 0.5, 0.2425], ["Pd", "1a", 0, 0, 0], ["Pd", "2g", 0, 0.5, 0.6291], ["Cu", "1b", 0.5, 0.5, 0], ["Al", "1c", 0.5, 0.5, 0.5], ["Al", "1d", 0, 0, 0.5], ["Al", "2g", 0, 0.5, 0.8854]], "relaxed_in": "r²SCAN", "starting_structure": "a calculated one from the Alexandria database"}, "ground_state": {"method": "r²SCAN", "program": "dft", "energy_above_hull_meV_per_atom": 42, "magnetic_order": "none"}, "notes_on_the_results": {"notes": ["The free electrons' plasma energy is 5.03 eV (5.5 across c and 4.0 along c). The plasmon is given for light polarised across c, where the crystal conducts best. That polarisation's ε₁ first rises through zero at 6.41 eV, but with an ε₂ of 3.4 that is too damped to count as a plasmon. With such a loss a zero counts only if its width is under a fifth of its energy, and this one's width is 5.87 eV. The lowest zero that is sharp, or has little loss, is the plasmon at 11.96 eV.", "Up to 8 eV, the mean ε₂ of the transitions between bands has local peaks of 5.4 at 3.4 eV and 5.0 at 4.8 eV. For light polarised across c, the ε₂ of the transitions between bands is already over 1 at 0.3 eV, the lowest energy that is looked at, so no onset is given. A clear window, in which it stays under 1 just above the plasmon, is looked for only where the plasmon lies under 5 eV.", "At 633 nm, depending on the polarisation, it reflects 68% across c and 76% along c, a contrast of 8 points.", "Between 0.5 and 5 eV, a small sphere of it in water absorbs with its most prominent peak at 2.95 eV, where its cross-section for each volume is 81 μm² per μm³ and ε is −3.0 + 2.7i for the polarisation that absorbs most. The sphere's plasmon needs ε₁ near −3.5 and a small ε₂.", "From 4.08 eV to 4.76 eV, ε₁ is negative for one polarisation and positive for another, and that is the widest of several such stretches. But to count as hyperbolic it has to be larger in size than ε₂ in both, and no such range is 0.05 eV wide. Within that stretch it comes nearest at 4.27 eV, where ε is −0.45 + 3.9i across c and 0.54 + 4.6i along c."]}, "run_times": {"this_property": ["r²SCAN single point with independent-particle optics (10 atoms, 294 k-points, 147-point k-mesh for the optics, 140 bands, k·p interpolation between the k-points): 1.8 min on 4 vCPUs (AMD EPYC)."]}}